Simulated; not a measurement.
{"formula": "Pb4LuSb3O13", "space_group": "R3m", "property": "electric field gradients and quadrupole couplings", "method": {"name": "r²SCAN", "program": "dft", "known_error": "In our tests on 74 crystals, 83 quadrupole couplings of various elements lay typically 10% from the measured ones, and within 25% four times in five, though small ones can be far off."}, "notes": ["The gradients are for atoms at rest. Vzz is the tensor's principal value of largest size. A coupling is the size of eQVzz/h, for the isotope's tabulated quadrupole moment Q (Stone, IAEA, INDC(NDS)-0833, 2021). A site's number counts its element's sites in the structure's order.", "Spin–orbit coupling is left out, which can move the gradients at and beside Pb, Lu and Sb. In our tests it moved some heavy elements' by next to nothing, and Bi's in Bi₂Se₃ by over half.", "We haven't compared a gradient at Pb1 and Pb2 with measurement, so the known error doesn't cover it.", "The remaining notes are on the crystal's structure and ground state.", "The gap in r²SCAN is typically 20 to 30% too narrow, by our tests.", "With spin–orbit coupling a gap in r²SCAN is usually too narrow, so it needn't be nearer the real one than the gap without."], "structure": {"cell": {"a": 7.536, "c": 18.54}, "sites": [["Pb", "3a", 0, 0, 0], ["Pb", "9b", 0.166, 0.834, 0.8306], ["Lu", "3a", 0, 0, 0.4973], ["Sb", "9b", 0.1672, 0.8328, 0.3305], ["O", "3a", 0, 0, 0.8768], ["O", "9b", 0.1308, 0.8692, 0.6807], ["O", "9b", 0.1444, 0.8556, 0.4348], ["O", "9b", 0.1921, 0.8079, 0.2272], ["O", "9b", 0.2019, 0.7981, 0.9797]], "relaxed_in": "r²SCAN", "starting_structure": "a guess, made by putting other elements into another crystal's structure, and relaxing or resizing it with learned potentials"}, "values": {"sites": {"Pb1": {"Vzz_1e21_V_per_m2": -25.1, "asymmetry": 0.0}, "Pb2": {"Vzz_1e21_V_per_m2": -15.8, "asymmetry": 0.76}, "Lu": {"Vzz_1e21_V_per_m2": 8.13, "asymmetry": 0.0, "isotope": "175Lu", "quadrupole_coupling_size_MHz": 686, "highest_NQR_line_MHz": 147}, "Sb": {"Vzz_1e21_V_per_m2": -13.2, "asymmetry": 0.0, "Vzz_axis": "towards a neighbouring O", "isotope": "121Sb", "quadrupole_coupling_size_MHz": 174, "highest_NQR_line_MHz": 52.2}, "O1": {"Vzz_1e21_V_per_m2": 0.62, "asymmetry": 0.0, "isotope": "17O", "quadrupole_coupling_size_MHz": 0.382, "highest_NQR_line_MHz": 0.115}, "O2": {"Vzz_1e21_V_per_m2": 9.85, "asymmetry": 0.58, "isotope": "17O", "quadrupole_coupling_size_MHz": 6.1, "highest_NQR_line_MHz": 1.73}, "O3": {"Vzz_1e21_V_per_m2": 8.57, "asymmetry": 0.02, "isotope": "17O", "quadrupole_coupling_size_MHz": 5.31, "highest_NQR_line_MHz": 1.59}, "O4": {"Vzz_1e21_V_per_m2": 8.44, "asymmetry": 0.12, "isotope": "17O", "quadrupole_coupling_size_MHz": 5.22, "highest_NQR_line_MHz": 1.56}, "O5": {"Vzz_1e21_V_per_m2": 9.53, "asymmetry": 0.7, "isotope": "17O", "quadrupole_coupling_size_MHz": 5.9, "highest_NQR_line_MHz": 1.64}}}, "ground_state": {"method": "r²SCAN", "program": "dft", "energy_above_hull_meV_per_atom": 0, "magnetic_order": "none"}, "notes_on_the_results": {"notes": ["Among the atoms of Sb, Vzz lies along 3 different directions.", "By Löwdin's projections, Sb's p orbital along the axis of Vzz holds 0.60 electrons, and the two across it 0.58 each on average. These counts move charge from anions to cations, so they compare only between sites with like neighbours, and to about 0.03 electron. In our tests an imbalance of under 0.2 electron followed the gradient poorly."]}, "run_times": {"this_property": ["r²SCAN single point with electric field gradients (21 atoms, 5×5×5 k-mesh): 40 s on 4 vCPUs (Intel Xeon).", "r²SCAN single point (21 atoms, 5×5×5 k-mesh): 47 s on 4 vCPUs (Intel Xeon).", "Together these used 5.8 vCPU-minutes."]}}